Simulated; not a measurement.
{"formula": "NaY(PO4)F", "space_group": "C2/m", "property": "point defect", "of": {"defect": "O on F's site"}, "method": {"name": "HSE06 supercell at one k-point, with the atoms held where r²SCAN left them after a search in PBEsol, and corrected for its size", "program": "VASP 6.6.1, with our DFT code for the band gap and the permittivities, and pydefect 0.10.1 for the correction"}, "notes": ["Only the nearest neighbours are listed, so longer bonds may be left out.", "The remaining notes are on the crystal's structure and ground state.", "The gap in r²SCAN is typically 20 to 30% too narrow, by our tests."], "caution": "Some of these results are doubtful; see the notes after them.", "structure": {"cell": {"a": 8.916, "b": 6.936, "c": 6.472, "beta": 105.99}, "sites": [["Na", "4g", 0, 0.205, 0], ["Y", "4i", 0.2172, 0, 0.6175], ["P", "4i", 0.346, 0, 0.2233], ["O", "4i", 0.2411, 0, 0.992], ["O", "4i", 0.4821, 0, 0.7744], ["O", "8j", 0.1938, 0.3243, 0.6544], ["F", "4i", 0.0192, 0, 0.3096]], "relaxed_in": "r²SCAN", "starting_structure": "a calculated one from the Materials Project"}, "values": {"host_band_gap_eV": 7.52, "stable_charges": [1, 0, -1], "transition_levels": [{"charges": "+1/0", "above_valence_band_eV": null, "below_conduction_band_eV": null}, {"charges": "0/-1", "above_valence_band_eV": 2.34, "below_conduction_band_eV": 5.18}]}, "ground_state": {"method": "r²SCAN", "program": "our DFT code", "energy_above_hull_meV_per_atom": 2, "magnetic_order": "none"}, "notes_on_the_results": {"notes": ["Charges from +3 to −1 were calculated, in a supercell of 64 atoms whose images lie 9.5 Å apart. There, at one mean-value k-point, away from Γ, VASP relaxed about 31 defect structures with PBEsol, and then, with r²SCAN, the best at each charge that the defect held. A relaxation stops, often at its first step in the second functional, once it is predicted to gain under 4 meV more in the first or 8 meV in the second, and that gain is counted. One that runs out of steps may have up to 50 meV left. The size correction (after Kumagai and Oba) uses a static permittivity of 8.4 to 12.1 by axis.", "VASP then ran HSE06 on four of the defect's structures and on the perfect cell, with the atoms held. Those are the states that were stable in r²SCAN or might become so, and the hybrid hasn't tested any other charge. The valence-band top is the perfect cell's highest level, moved by r²SCAN's step from its k-point to the true top, and the gap of 7.5 eV is HSE06's by our DFT code.", "As the Fermi level rises through the gap, the defect's charge goes from +1 to 0, then −1. (0/−1) lies 2.34 eV above the valence-band top and 5.18 eV below the conduction-band bottom.", "At a charge of −1, it has 2 Y at 2.11 Å, 2 Na at 2.32 Å, 1 O at 2.68 Å and 1 F at 2.68 Å, where F had 2 Y at 2.28 Å, 2 Na at 2.42 Å, 1 F at 2.58 Å and 1 O at 2.59 Å. At a charge of 0, with one unpaired electron and 90% of the atoms' spin on one O, it has 2 Y at 2.30 to 2.33 Å, 2 Na at 2.44 Å, 3 O at 2.62 to 2.77 Å and 1 F at 2.66 Å, where F had 2 Y at 2.28 Å, 2 Na at 2.42 Å, 1 F at 2.58 Å and 3 O at 2.59 to 2.79 Å. At a charge of +1, it has 1 O at 1.49 Å, 2 Na at 2.23 Å and 1 Y at 2.35 Å, where F had 2 Y at 2.28 Å, 2 Na at 2.42 Å, 1 F at 2.58 Å and 1 O at 2.59 Å (of which 1 Y is now 3.74 Å away and 1 F is now 3.22 Å away), and lies 1.4 Å off the site.", "At a charge of +2, HSE06 leaves a force of 3.3 eV/Å, net of any in the perfect cell, on an atom of a localised state that misses being stable by 0.02 eV, so that state might gain up to some tenths of an eV by relaxing.", "Where this defect's charge is +2, an atom has left its site, or a carrier lies some way off, so the defect has no clear centre. The size correction's point charge is then put at whichever of several places, among the defect's parts, makes the correction largest. One point charge describes so extended a defect only roughly, so that energy and its levels are less sure.", "HSE06 often makes so wide a gap too narrow, by a few tenths of an eV or, in the widest, by over 2 eV, so levels may lie further from one edge or both than is given, and one just inside the true gap may be missed.", "At positive charges the search also started with this O bonded to a neighbouring atom. Where that left a charge with several likely forms, r²SCAN relaxed each, and chose among them. A lower form that none of the starts leads to isn't ruled out.", "With two or more holes, this defect may have a lower structure than the search found, since the atoms around it can then bond or move in more ways than were tried. So the values that this is likeliest to change aren't given, and the others are for the structures that were found."], "on_the_method": {"known_error": "This sort of defect wasn't checked systematically, but donors' levels deeper than 0.1 eV were 0.3 eV from measured ones on average, and anion vacancies' 0.5 eV."}}, "run_times": {"this_property": ["Our DFT code, r²SCAN single point (16 atoms, 48 k-points): 9 s on 4 vCPUs (Intel Xeon).", "Our DFT code, HSE06 single point with band energies (16 atoms, 30 k-points, bands at 2 k-points): 37 s on 16 vCPUs (Intel Xeon).", "Our DFT code, r²SCAN single point with band energies (16 atoms, 100 k-points, bands at 4 k-points): 13 s on 4 vCPUs (Intel Xeon).", "Our DFT code, r²SCAN DFPT Γ-point phonons, permittivity and Born charges with their ground state (16 atoms, 48 k-points, further k-points of its own for the field's response): 28 s on 16 vCPUs (AMD EPYC).", "pydefect, finite-size charge corrections, 34 runs: 2 to 5 s each on 4 vCPUs, summing to 1.7 min.", "Its runs, timed or not, include those on the perfect crystal, and the semilocal search for the defect's structures."]}}